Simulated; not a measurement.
{"subject": "Segregation of Zn to the coincidence interface of Ir(111) with Ta-terminated WC-type TaN(0001)", "series": ["Guests at the coincidence interface of Ir(111) with Ta-terminated WC-type TaN(0001), in which the guest changes", "Zn at the interfaces of Ir (fcc), in which the other material or the faces that meet changes"], "method": "Plane-wave PAW r²SCAN, at a cutoff of 570 eV, with no spin–orbit coupling, zero-point energy or entropy. The periodic cell has 187 sites and one guest for every 1.02 nm² of the interface, 10.9 Å from its images. Its size is fixed, and its second interface, whose atoms are held, is 13.4 Å away across the Ir. The learned potential PET-MAD proposed forms at the interface from 27 starts. r²SCAN relaxed 7 of those forms, mostly the likeliest to be lowest. The perfect crystal, in a cell of 108 sites, was searched likewise. The starts had the guest both on sites and in holes, and an atom that it replaces goes to the perfect crystal. A guest beside a vacancy wasn't tried, and a large one may lie lower there. Nor was it tried on the sites of the TaN or inside that, where it may lie lower. Relaxations ran to 0.015 eV/Å, looser than the program's default, on 4 k-points with a Gaussian smearing of 0.25 eV. Each energy is a single point on 25 k-points, at a smearing of 0.15 eV, with a search for lower electronic states, extrapolated to no smearing. In those the program solves a few k-points and interpolates to the rest, which isn't its default, and the search's trials take a coarser mesh. The other cells' meshes are about as dense. The other methods are such single points on r²SCAN's lowest structures, scaled to their own volume of Ir: PBEsol (480 eV, lengths × 0.9959) and RPBE (480 eV, lengths × 1.011). Neighbours are an element's atoms up to 1.25 times as far as its nearest. A segregation energy is a form's energy less that of the guest's lowest form in the perfect crystal, so a negative one means that the interface binds it. Whether the guest would dissolve or precipitate isn't tested.", "known_errors": "In our tests on 6 cases at interfaces, twice the area moved the lowest segregation energy by 0.04 eV on average (8% of the mean size, and at most 0.11 eV), and the change in the work of separation by 0.07 eV on average (8% of the mean size, and at most 0.18 eV). Harder searches on other potentials found a form over 0.05 eV lower, in the bulk or at the interface, in none of 20 random cases, and on the faces in 4 of 20. None of those tests had a compound wire or SiO2. ", "lab_check": "Too few measurements could be compared to pass or fail our segregation energies at interfaces. Against the only one, a loosely measured enthalpy at Al's interface with Al₂O₃, r²SCAN bound the guest too weakly, by 57% of the measured size.", "clean_interface": {"method": "r²SCAN", "surface_cells_of_wire_and_partner": [16, 13], "angle_between_their_shortest_lattice_vectors_deg": 13.9, "wire_strain_percent": 0, "partner_principal_strains_percent": [2.7, 2.7], "wire_thickness_A": 13.4, "partner_thickness_A": 10.9, "wire_atoms_in_a_full_layer": 16, "wire_atoms_added_at_the_interface": 0, "wires_outer_layers": [{"atoms": 16, "spacing_from_the_partners_first_layer_A": 2.27}], "pairs_across_the_interface": {"Ir-N": {"shortest_A": 3.61}, "Ir-Ta": {"shortest_A": 2.5, "within_3.73_A": {"pairs_per_nm2": 52.7, "mean_A": 3.01}}}, "work_of_separation_J_m2": 6.1, "work_of_parting_one_layer_within_the_wire_J_m2": 3.76, "found_by": "learned potentials' searches over translations and the number of the wire's atoms, with the lowest forms relaxed in r²SCAN. The orientation and termination were chosen, and the interface was kept sharp."}, "in_the_perfect_crystal": [{"form": "in place of Ir", "r²SCAN": {"site_without_the_guest": {"neighbours": "12 Ir at a mean 2.72 Å", "Voronoi_volume_A3": 14.2}, "guest_to_neighbours_A": {"Ir": [2.72, 2.72, 2.72, 2.72, 2.72, 2.72, 2.72, 2.72, 2.72, 2.72, 2.72, 2.72]}, "guest_Voronoi_volume_A3": 14.3, "largest_move_of_the_host_A": 0.02, "guest_Bader_charge_e": 0.7}}], "at_the_interface": [{"form": "in place of Ir, 3.4 Å from the plane", "such_places_per_nm2": 2.93, "r²SCAN": {"site_without_the_guest": {"neighbours": "12 Ir at a mean 2.73 Å", "Voronoi_volume_A3": 14.4}, "guest_to_neighbours_A": {"Ir": [2.67, 2.68, 2.7, 2.72, 2.73, 2.74, 2.75, 2.76, 2.77, 2.78, 2.81, 2.87]}, "guest_Voronoi_volume_A3": 14.7, "largest_move_of_the_host_A": 0.07, "guest_Bader_charge_e": 0.67, "segregation_energy_eV": -0.26}}, {"form": "in place of Ir, 3.4 Å from the plane", "such_places_per_nm2": 0.98, "r²SCAN": {"site_without_the_guest": {"neighbours": "12 Ir at a mean 2.73 Å", "Voronoi_volume_A3": 14.3}, "guest_to_neighbours_A": {"Ir": [2.71, 2.71, 2.71, 2.72, 2.72, 2.72, 2.75, 2.75, 2.75, 2.77, 2.77, 2.77]}, "guest_Voronoi_volume_A3": 14.5, "largest_move_of_the_host_A": 0.04, "guest_Bader_charge_e": 0.67, "segregation_energy_eV": -0.17}}, {"form": "in place of Ir, 3.4 Å from the plane", "such_places_per_nm2": 2.93, "r²SCAN": {"site_without_the_guest": {"neighbours": "12 Ir at a mean 2.74 Å", "Voronoi_volume_A3": 14.6}, "guest_to_neighbours_A": {"Ir": [2.71, 2.73, 2.73, 2.73, 2.73, 2.74, 2.78, 2.79, 2.8, 2.81, 2.81, 2.81]}, "guest_Voronoi_volume_A3": 14.9, "largest_move_of_the_host_A": 0.1, "guest_Bader_charge_e": 0.66, "segregation_energy_eV": -0.16}}, {"form": "in place of Ir, 3.5 Å from the plane (the tightest site)", "such_places_per_nm2": 2.93, "r²SCAN": {"site_without_the_guest": {"neighbours": "12 Ir at a mean 2.71 Å", "Voronoi_volume_A3": 14.1}, "guest_to_neighbours_A": {"Ir": [2.62, 2.63, 2.69, 2.7, 2.71, 2.72, 2.72, 2.73, 2.77, 2.78, 2.79, 2.79]}, "guest_Voronoi_volume_A3": 14.2, "largest_move_of_the_host_A": 0.07, "guest_Bader_charge_e": 0.66, "segregation_energy_eV": -0.14}}, {"form": "in place of Ir, 3.4 Å from the plane", "such_places_per_nm2": 2.93, "r²SCAN": {"site_without_the_guest": {"neighbours": "12 Ir at a mean 2.73 Å", "Voronoi_volume_A3": 14.4}, "guest_to_neighbours_A": {"Ir": [2.7, 2.71, 2.72, 2.72, 2.73, 2.73, 2.73, 2.76, 2.76, 2.77, 2.78, 2.83]}, "guest_Voronoi_volume_A3": 14.6, "largest_move_of_the_host_A": 0.08, "guest_Bader_charge_e": 0.67, "segregation_energy_eV": -0.13}}, {"form": "in place of Ir, 3.4 Å from the plane", "such_places_per_nm2": 2.93, "r²SCAN": {"site_without_the_guest": {"neighbours": "12 Ir at a mean 2.72 Å", "Voronoi_volume_A3": 14.3}, "guest_to_neighbours_A": {"Ir": [2.63, 2.67, 2.69, 2.71, 2.71, 2.72, 2.73, 2.74, 2.77, 2.79, 2.82, 2.92]}, "guest_Voronoi_volume_A3": 14.5, "largest_move_of_the_host_A": 0.12, "guest_Bader_charge_e": 0.66, "segregation_energy_eV": -0.07}}, {"form": "in place of Ir, 1.2 Å from the plane (the roomiest site)", "such_places_per_nm2": 2.93, "r²SCAN": {"site_without_the_guest": {"neighbours": "2 Ta at a mean 2.80 Å and 9 Ir at a mean 2.74 Å", "Voronoi_volume_A3": 15.0}, "guest_to_neighbours_A": {"Ir": [2.58, 2.61, 2.63, 2.69, 2.69, 2.72, 2.75, 2.82, 2.92], "Ta": [2.68, 3.21, 3.24]}, "guest_Voronoi_volume_A3": 14.9, "largest_move_of_the_host_A": 0.16, "guest_Bader_charge_e": 0.44, "segregation_energy_eV": 0.26}}], "lowest_form": {"segregation_energy_eV": {"r²SCAN": -0.26, "PBEsol": -0.24, "RPBE": -0.25}, "agreement": "The methods agree on the sign. In r²SCAN, PBEsol and RPBE the interface binds the guest. They span 0.02 eV, or 8% of the largest."}, "cohesion": {"method": "The cell is parted between its two materials by 13 Å of vacuum, with a dipole correction, and relaxed. The change in the work of separation is the guest's energy on the faces less that in its lowest form at the interface (Rice and Wang's measure), so a positive one strengthens it and a negative one embrittles it. This is ideal brittle parting, with no plasticity, and it matters only as far as the guest gathers there. r²SCAN relaxed 4 of the potential's forms on the faces. The two materials stay joined at the cell's second interface.", "lab_check": "This sort missed its lab check, of the sign of a guest's effect on adhesion. With the guest in the lowest form that counted on either face, r²SCAN (in some cases r²SCAN+rVV10) had the right sign in 12 of 13 cases where it lowers a measured adhesion, and in 6 of 11 where it raises one (3 of 11 before we found values on oxides' faces unsound, and stopped counting them). With the guest kept on the wire's face those were 9 of 13 and 9 of 11. Most of the measurements are loose, and a bare face can be far more reactive than a real one.", "doubts": ["Some of these results are doubtful; see the notes after them."], "with_the_guest_on_the_face_of_the_wire": {"form": "in place of Ir, 0.3 Å beyond the outermost plane of the face of Ir", "r²SCAN": {"site_without_the_guest": {"neighbours": "9 Ir at a mean 2.71 Å"}, "guest_to_neighbours_A": {"Ir": [2.76, 2.76, 2.77, 2.77, 2.77, 2.77, 2.86, 2.86, 2.86]}, "largest_move_of_the_host_A": 0.04, "guest_Bader_charge_e": 0.57, "change_in_work_function_eV": -0.06, "segregation_energy_eV": -0.8}, "change_in_work_of_separation_eV_per_guest": {"r²SCAN": -0.55, "PBEsol": -0.62, "RPBE": -0.57}}, "with_the_guest_on_the_face_of_the_other_material": {"form": "added, 1.9 Å beyond the outermost plane of the face of TaN", "r²SCAN": {"guest_to_neighbours_A": {"Ta": [2.66, 2.66, 2.66]}, "largest_move_of_the_host_A": 0.06, "guest_Bader_charge_e": -0.35, "change_in_work_function_eV": -0.31}}, "notes_on_the_results": {"doubts": ["In r²SCAN, on the faces, the cell without the guest is magnetic, which may be an artefact.", "The clean Ir parts more easily within itself, so this isn't where the joint would break, and its own atoms may also gain by staying on the other face."]}}, "structure": {"about": "The lowest form at the interface, relaxed in r²SCAN, in Å, from the guest outwards. The interface is normal to z.", "cell": [[10.875, 0.0, 0.0], [-5.437, 9.418, 0.0], [-5.437, 3.139, 24.319]], "atoms": "Zn 0.00 0.00 0.00; Ir -1.30 2.33 0.01; Ir 1.32 -0.69 2.23; Ir -1.31 0.76 -2.23; Ir -2.72 -0.08 -0.03; Ir 1.39 -2.35 -0.02; Ir -1.32 -2.40 -0.04; Ir 2.75 0.00 -0.10; Ir 0.06 -1.60 -2.25; Ir 1.44 2.37 -0.04; Ir 1.40 0.76 -2.28; Ir -1.37 -0.86 2.30; Ir 0.16 1.68 2.33; Ir -2.59 1.46 2.26; Ir 0.05 3.10 -2.22; Ir -2.66 -1.61 -2.24; Ir 0.05 -3.12 2.26; Ir 2.82 1.60 2.07; Ir 2.76 -1.60 -2.26; Ta -0.52 0.48 4.51; Ir -3.99 2.28 -0.04; Ir 4.01 -0.81 2.10; Ir -2.65 3.10 -2.23; Ir -4.02 0.74 -2.26; Ir 0.05 4.68 0.00; Ir -1.30 -0.81 -4.43; Ir -4.02 -2.42 -0.04; Ir 0.05 1.53 -4.47; Ir -2.63 -3.20 2.27; Ir 4.08 -2.39 -0.03; Ir -1.29 -3.96 -2.25; Ir 2.78 3.10 -2.27; Ir -1.31 3.89 2.40; Ir 2.67 -3.21 2.29; Ir 1.43 -0.84 -4.46; Ir 1.43 -3.95 -2.24; Ir -4.13 -0.91 2.23; Ir 4.13 0.75 -2.29; Ir 1.43 3.99 2.27; Ta 1.74 -1.72 4.48; Ta 2.37 1.15 4.50; Ta -1.31 -2.39 4.50; Ir -2.68 4.67 0.01; Ir -2.66 1.56 -4.47; Ir 5.47 -0.09 -0.09; Ir 0.07 -3.19 -4.45; Ir 2.77 1.53 -4.49; Ta -3.37 -0.11 4.50; Ta 0.31 3.34 4.53; Ta -2.58 2.77 4.53; Ir -3.98 3.74 2.29; Ir -5.36 1.43 2.08; Ir -4.02 -0.80 -4.46; N -0.03 -1.19 5.94; Ir -1.30 3.89 -4.48; Ir -2.67 -3.18 -4.43; Ir 1.39 3.88 -4.47; Ir 4.13 -3.97 -2.22; Ir 5.48 -1.63 -2.26; Ir 4.14 -0.83 -4.48; Ir 2.79 -3.19 -4.47; N 0.77 1.70 5.98; N -2.13 1.02 5.99; Ta 4.69 -0.97 4.50; Ir -5.36 3.11 -2.26; Ir 5.34 -3.15 2.28; N 2.92 -0.48 5.95; Ir 0.10 -0.08 -6.66; N -2.96 -1.89 5.94; Ta -4.18 -3.16 4.50; Ta 3.81 -3.85 4.54; Ir -6.70 2.33 -0.09; Ir -5.36 4.70 -0.05; Ir -1.30 -2.39 -6.59; Ir -4.02 3.89 -4.46; Ir -2.65 0.02 -6.66; Ir -5.38 1.54 -4.47; N 2.07 -3.37 5.98; Ir -1.28 2.32 -6.70; Ir 1.42 2.29 -6.69; Ir 1.46 -2.43 -6.66; Ir 2.80 -0.06 -6.70; N -1.30 3.89 6.01; Ta -0.46 0.50 7.37; Ta -5.51 2.10 4.49; N 1.60 4.60 5.99; Ta 1.64 -1.67 7.37; Ir 5.49 -3.18 -4.47; N -5.05 0.31 5.95; Ta -1.30 -2.39 7.36; Ta 2.47 1.22 7.37; Ir -6.63 3.85 2.21; N -4.23 3.20 5.98; Ta -3.39 -0.20 7.37; Ta -4.62 4.93 4.50; Ta 0.37 3.40 7.39; Ir -4.04 2.33 -6.68; Ir 0.01 -4.75 -6.65; Ir 4.10 2.31 -6.69; Ir 6.85 -3.98 -2.24; Ir 4.17 -2.37 -6.69; N 5.01 -2.64 5.99; Ta -2.56 2.69 7.39; Ir 5.50 0.00 -6.70; Ir 2.77 -4.76 -6.70; Ta 4.57 -0.93 7.37; N -0.04 -1.19 8.81; Ir 0.08 -1.72 -8.80; Ir -6.76 3.88 -4.46; N 0.80 1.70 8.81; Ir -1.18 0.75 -8.93; Ta -4.22 -3.11 7.37; N -2.13 0.99 8.81; Ir 1.45 0.58 -9.01; N 2.89 -0.46 8.81; Ir -2.57 -1.53 -8.80; Ir -8.06 4.68 -0.02; Ta -5.49 1.97 7.37; Ta -1.71 5.58 7.39; N -2.97 -1.90 8.81; Ir 0.03 3.14 -8.98; Ir 2.86 -1.70 -8.99; N -7.19 2.44 5.95; N 2.05 -3.35 8.81; N -1.30 3.89 8.81; Ir -1.41 -3.92 -8.80; Ta -7.67 4.10 4.50; Ir 6.87 -2.34 -6.66; Ir -2.61 3.12 -8.98; Ir 2.65 3.08 -8.99; Ir 5.49 -4.72 -6.70; Ir -3.97 0.88 -8.99; Ir 1.36 -4.06 -8.93; Ta -4.65 4.86 7.37; Ir 4.14 0.75 -9.07; N -5.06 0.28 8.81; N -6.33 5.34 5.95; Ta -0.46 0.50 10.24; N -4.24 3.17 8.81; N 4.99 -2.62 8.81; Ta 1.64 -1.67 10.24; Ta -1.30 -2.39 10.24; Ta 2.46 1.22 10.25; Ir 4.13 -4.00 -8.98; Ir 5.63 -1.49 -9.01; Ta 0.37 3.40 10.23; Ta -3.39 -0.20 10.24; Ta -2.56 2.69 10.23; Ir -5.54 3.17 -9.01; Ta -0.07 -1.04 -11.20; Ta -7.58 4.13 7.37; Ta 0.82 1.78 -11.20; Ta -2.24 0.95 -11.20; Ta -4.22 -3.11 10.24; Ir 8.16 -4.75 -6.65; Ta 2.86 -0.37 -11.23; N -7.16 2.44 8.81; N -0.04 -1.19 11.66; Ta -1.71 5.58 10.23; N 0.76 1.70 11.63; Ta -5.49 1.97 10.25; Ta 2.06 -3.24 -11.20; N -2.13 1.02 11.63; Ir 6.80 -3.86 -8.93; Ta -0.74 -4.13 -11.20; N 2.91 -0.49 11.67; Ta -6.31 -0.93 10.25; N -6.32 5.34 8.81; Ta 3.80 2.41 -11.23; N -2.97 -1.89 11.66; Ta -4.65 4.86 10.24; N -1.30 3.89 11.61; Ta -4.18 3.11 -11.20; Ta 4.90 -2.64 -11.20; Ta 5.75 0.21 -11.23; N -5.05 0.31 11.67; N -4.23 3.20 11.63; N 5.01 -2.64 11.63; Ta 4.14 -5.53 -11.22; Ta -7.58 4.13 10.24; N -3.37 6.04 11.63; N -9.24 4.62 8.81; Ta 7.79 -2.00 -11.20; N -7.20 2.43 11.67; Ta 7.15 -4.88 -11.20; N -6.33 5.34 11.66; N -9.28 4.60 11.63"}, "run_times": ["relaxations with the learned potential PET-MAD, which propose the guest's sites, 3 runs (108 to 187 atoms): 73 to 314 s each on 16 vCPUs (AMD EPYC, Intel Xeon).", "r²SCAN relaxation, 3 runs (108 to 109 atoms): 135 to 314 s each on 8 vCPUs (AMD EPYC).", "r²SCAN single point, with a search for lower electronic states, in the DFT code (108 atoms): 302 s on 16 vCPUs (AMD EPYC).", "r²SCAN single point, with a search for lower electronic states, in the DFT code, 2 runs (108 to 187 atoms): 38 to 296 s each on one H200.", "PBEsol stresses of the perfect crystal, for its lattice, in the DFT code (1 atoms): 5 s on 16 vCPUs (AMD EPYC).", "PBEsol single point, with a search for lower electronic states, in the DFT code (108 atoms): 125 s on 16 vCPUs (Intel Xeon).", "PBEsol single point, with a search for lower electronic states, in the DFT code, 3 runs (108 to 187 atoms): 21 to 55 s each on one H200.", "RPBE stresses of the perfect crystal, for its lattice, in the DFT code (1 atoms): 5 s on 16 vCPUs (AMD EPYC).", "RPBE single point, with a search for lower electronic states, in the DFT code (108 atoms): 115 s on 16 vCPUs (AMD EPYC).", "RPBE single point, with a search for lower electronic states, in the DFT code, 3 runs (108 to 187 atoms): 22 to 76 s each on one H200.", "r²SCAN relaxation, 9 runs (187 atoms): 351 to 763 s each on 16 vCPUs (AMD EPYC, AMD EPYC 9755, Intel Xeon 6975P-C).", "r²SCAN single point, with a search for lower electronic states, in the DFT code (187 atoms): 1,683 s on 32 vCPUs (AMD EPYC).", "r²SCAN single point, with a search for lower electronic states, in the DFT code, 10 runs (187 to 188 atoms): 104 to 393 s each on one H100.", "PBEsol single point, with a search for lower electronic states, in the DFT code, 4 runs (187 to 188 atoms): 47 to 76 s each on one H100.", "RPBE single point, with a search for lower electronic states, in the DFT code, 4 runs (187 to 188 atoms): 60 to 93 s each on one H100.", "r²SCAN relaxation (187 atoms): 54 s on one H200.", "r²SCAN relaxation, 5 runs (187 to 188 atoms): 56 to 82 s each on one H100."]}